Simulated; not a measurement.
{"formula": "Ti4Nb3Rh", "space_group": "Pmmm", "property": "a calculation that gave no result", "of": {"calculation": "magnetocrystalline anisotropy", "settings": {"functional": "r2SCAN", "self-consistent": false}}, "method": {"name": "magnetocrystalline anisotropy, for the crystal as relaxed in r²SCAN", "program": "dft"}, "notes": ["The remaining notes are on the crystal's structure and ground state.", "r²SCAN can give a metal moments that are too large, or that the real one lacks, and can choose the wrong order."], "structure": {"cell": {"a": 3.161, "b": 4.538, "c": 9.267}, "sites": [["Ti", "1a", 0, 0, 0], ["Ti", "1c", 0, 0, 0.5], ["Ti", "2r", 0, 0.5, 0.2677], ["Nb", "1f", 0.5, 0.5, 0], ["Nb", "2s", 0.5, 0, 0.2509], ["Rh", "1h", 0.5, 0.5, 0.5]], "relaxed_in": "r²SCAN", "starting_structure": "a calculated one from the Alexandria database"}, "ground_state": {"method": "r²SCAN", "program": "dft", "energy_above_hull_meV_per_atom": 79, "magnetic_order": "antiferromagnetic"}, "notes_on_the_results": {"notes": ["The anisotropy is not settled, since the spins' response to spin–orbit coupling could not be solved."]}, "run_times": {"this_calculation": ["r²SCAN single point with force-theorem magnetic anisotropy, stopped by an error (16 atoms, 128 k-points, spin-polarised): 82 s on 16 vCPUs (AMD EPYC)."]}}